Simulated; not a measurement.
{"formula": "LaNiO2", "space_group": "P4/mmm", "property": "relaxed structure and ground state", "method": {"name": "vdW-DF2", "program": "VASP 6.6.1", "in_general": "The crystal is relaxed with density functional theory in VASP, a plane-wave PAW code, using vdW-DF2, a nonlocal van der Waals functional, with spin. DFT starts from a learned potential's guess (PET-MAD or PET-OMat) where that lies near the starting structure, and from the starting structure too where the guess goes far. A few collinear magnetic orders are tried wherever a moment survives, and the relaxation keeps the starting symmetry unless such an order lowers it. All this is at 0 K, for perfectly ordered crystals, without zero-point energy, spin–orbit coupling or a Hubbard U. VASP gives the energies, forces and stresses, and our own optimiser moves the atoms and the cell, with the stress corrected for the finite cutoff.", "caveats": ["This functional's exchange is a GGA's, which makes a magnetic insulator's gap far too narrow, or closes it. In our test rev-vdW-DF2 gave NiCl₂ 1.0 eV, where HSE06 gave 4.2.", "The ground state's runs didn't search the filling of the open d or f shell, so a state of lower energy, perhaps with a gap, may have been missed."]}, "notes": ["This functional's exchange is a GGA's, which makes a magnetic insulator's gap far too narrow, or closes it. In our test rev-vdW-DF2 gave NiCl₂ 1.0 eV, where HSE06 gave 4.2."], "values": {"volume_Å3_per_atom": 14.29, "density_g_per_cm3": 6.67, "formation_energy_eV_per_atom": -2.469, "band_gap_eV": 0.0, "magnetic_order": "antiferromagnetic", "net_spin_moment_μB_per_formula_unit": 0.0, "largest_atomic_spin_moment_μB": 0.75}, "structure": {"cell": {"a": 4.072, "c": 3.447}, "sites": [["La", "1a", 0, 0, 0], ["Ni", "1d", 0.5, 0.5, 0.5], ["O", "2e", 0, 0.5, 0.5]], "relaxed_in": "vdW-DF2", "starting_structure": "a calculated one from the Materials Project", "before_relaxation": {"space_group": "P4/mmm", "cell": {"a": 4.002, "c": 3.339}, "sites": [["La", "1a", 0, 0, 0], ["Ni", "1d", 0.5, 0.5, 0.5], ["O", "2e", 0, 0.5, 0.5]]}}, "notes_on_the_results": {"notes": ["Relaxed LaNiO₂: space group P4/mmm, 4 atoms in the primitive cell, 14.29 Å³ per atom, 6.67 g/cm³", "Neighbours: La has 8 O at 2.67 Å and 8 Ni at 3.36 Å [LaO₈ cube]. Ni has 4 O at 2.04 Å and 8 La at 3.36 Å. O has 2 Ni at 2.04 Å (180° apart) and 4 La at 2.67 Å. The shortest La–La distance is 3.45 Å and Ni–Ni 3.45 Å.", "Formation energy: −2.469 eV per atom, from double hcp La (space group P6_3/mmc), ferromagnetic fcc Ni (space group Fm-3m) and O₂ molecules.", "Magnetism: antiferromagnetic, with no net moment. Spins are opposed in all of the Ni–Ni pairs at 3.45 Å and in all at 4.07 Å. The spins form alternating (111) layers, 2.2 Å apart. The pairs that O bridges at over 140° are Ni–O–Ni at 4.07 Å (180°), all opposed. The moments within atomic spheres, whose radii are about 0.4 of each atom's shortest bond and so grow with it, are Ni ±0.75 μB.", "This is the lowest state found from eight collinear starts. On the structure relaxed from parallel spins, rougher runs with fewer k-points give the states these energies in meV per Ni, by the share of Ni–Ni pairs that are opposed: this order (all at 3.47 Å and all at 4.05 Å), −107; half at 3.47 Å and all at 4.05 Å, −95; none at 3.47 Å and all at 4.05 Å, −92; all at 3.47 Å and half at 4.05 Å, −40; parallel (0.2 μB on Ni), 0. With each relaxed and with the full k-points, this state lies 97 meV per Ni below parallel spins. The list leaves out further states, from −36 up.", "Band gap (vdW-DF2): none, as the valence and conduction bands overlap, by at least 0.27 eV. The density of states at the Fermi level, averaged over about 0.1 eV, is 0.08 per eV per atom."]}, "run_times": {"this_calculation": ["VASP, vdW-DF2 single point, 10 runs: from 32 s (4 atoms, 250 k-points, light settings) to 4.0 min (8 atoms, 384 k-points, spin-polarised) on 16 vCPUs, summing to 16 min.", "VASP, vdW-DF2 single point (16 atoms, 64 k-points, spin-polarised, light settings): 3.1 min on 32 vCPUs (AMD EPYC).", "The learned potential PET-OMat, finite-difference Hessian to precondition DFT's relaxation, 5 runs: from 7 s to 9 s (both of those: 4 atoms) on 4 vCPUs (Intel Xeon), summing to 40 s.", "VASP, vdW-DF2 relaxation, 5 runs (spin-polarised): from 3.8 min (4 atoms, 300 k-points, 3 steps) to 21 min (4 atoms, 1,936 k-points, 4 steps) on 16 vCPUs (AMD EPYC), summing to 45 min.", "VASP, vdW-DF2 single point with band energies (8 atoms, 384 k-points, bands at 407 k-points, spin-polarised): 21 min on 16 vCPUs (Intel Xeon).", "Together these used 23 vCPU-hours."]}}